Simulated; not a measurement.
{"formula": "YSi3", "space_group": "I4/mmm", "property": "Raman spectrum", "method": {"name": "harmonic modes at Γ, from force constants by perturbation theory in r²SCAN", "program": "The DFT code, with our own scripts for the modes and their symmetries", "known_error": "In our tests on 8 metals, half of 23 measured Raman lines were met within 2.1%, but three were 13 to 15% off."}, "notes": ["Only a few kinds of bond are examined in naming a mode's motion, so it may also stretch others.", "The lines' areas aren't calculated.", "The k-points can move a metal's low modes far: in our tests a denser mesh raised one by half in one metal, and made a large imaginary one real in another.", "The remaining notes are on the crystal's structure and ground state.", "A real form can lie above another if it is made at high pressure or temperature. DFT can also misrank two forms, as r²SCAN puts rutile above anatase, and hcp Co above bcc."], "caution": "Some of these results are doubtful; see the notes after them.", "values": {"lines_allowed_by_symmetry": 16, "strongest_line_cm-1": null, "strongest_line_percent_of_area": null, "strongest_line_efficiency_1e-9_per_cm_per_sr": null, "total_efficiency_1e-9_per_cm_per_sr": null, "lines": [{"frequency_cm-1": 99, "symmetry": "Eg", "kinetic_energy_and_motion": "Y 87%"}, {"frequency_cm-1": 122, "symmetry": "Eg", "kinetic_energy_and_motion": "Y 61%, Si 39%"}, {"frequency_cm-1": 133, "symmetry": "B2g", "kinetic_energy_and_motion": "Si 100%"}, {"frequency_cm-1": 137, "symmetry": "A1g", "kinetic_energy_and_motion": "Y 87%"}, {"frequency_cm-1": 159, "symmetry": "B1g", "kinetic_energy_and_motion": "Y 95%"}, {"frequency_cm-1": 174, "symmetry": "Eg", "kinetic_energy_and_motion": "Si 69%, Y 31%"}, {"frequency_cm-1": 220, "symmetry": "A1g", "kinetic_energy_and_motion": "Si 89%; stretches Si–Si"}, {"frequency_cm-1": 232, "symmetry": "Eg", "kinetic_energy_and_motion": "Si 85%"}, {"frequency_cm-1": 238, "symmetry": "Eg", "kinetic_energy_and_motion": "Si 98%; stretches Si–Si"}, {"frequency_cm-1": 264, "symmetry": "B2g", "kinetic_energy_and_motion": "Si 100%; stretches Si–Si"}, {"frequency_cm-1": 269, "symmetry": "B1g", "kinetic_energy_and_motion": "Si 96%; stretches Si–Si"}, {"frequency_cm-1": 290, "symmetry": "Eg", "kinetic_energy_and_motion": "Si 96%"}, {"frequency_cm-1": 333, "symmetry": "B1g", "kinetic_energy_and_motion": "Si 99%; stretches Si–Si"}, {"frequency_cm-1": 338, "symmetry": "A1g", "kinetic_energy_and_motion": "Si 99%; stretches Si–Si"}, {"frequency_cm-1": 384, "symmetry": "A1g", "kinetic_energy_and_motion": "Si 99%; stretches Si–Si"}, {"frequency_cm-1": 400, "symmetry": "B2g", "kinetic_energy_and_motion": "Si 100%; stretches Si–Si"}], "optical_modes_by_where_symmetry_allows_them": {"Raman": "4A1g + 3B1g + 3B2g + 6Eg", "infrared": "4A2u + 6Eu", "neither Raman nor infrared": "A1u + 2A2g + 2B1u + 2B2u"}}, "structure": {"cell": {"a": 7.213, "c": 10.865}, "sites": [["Y", "4d", 0, 0.5, 0.25], ["Y", "4e", 0, 0, 0.1707], ["Si", "8i", 0.3287, 0, 0], ["Si", "16m", 0.187, 0.187, 0.3896]], "relaxed_in": "r²SCAN", "starting_structure": "a calculated one from the Materials Project"}, "ground_state": {"method": "r²SCAN", "program": "dft", "energy_above_hull_meV_per_atom": 161, "magnetic_order": "none"}, "notes_on_the_results": {"notes": ["In r²SCAN the crystal has no gap, so any laser would be in resonance.", "A separate calculation of its harmonic spectrum, by frozen waves, found no imaginary mode at its own wavevectors.", "The remaining notes are on the crystal's structure and ground state.", "Another structure of this formula, one built by analogy with a form of YGe₃, in space group Cmcm, lies 19 meV per atom below the crystal."]}, "run_times": {"this_property": ["r²SCAN DFPT Γ-point phonons with their ground state (16 atoms, 7×7×7 k-mesh): 9.8 min on 16 vCPUs (AMD EPYC)."]}}